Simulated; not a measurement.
{"formula": "GaP", "space_group": "F-43m", "property": "the gap in a hybrid made for molecules, with unscreened exchange at long range", "method": {"name": "a long-range corrected hybrid, starting from the crystal as relaxed in r²SCAN", "program": "dft", "settings": {"hybrid": "LC-wPBE"}, "run_in": "LC-ωPBE", "as_run": ["The DFT code calculated the crystal as relaxed in r²SCAN, with no atom moved, in LC-ωPBE, which has no exact exchange at short range and 100% at long range, on PBE."], "in_general": "CAM-B3LYP (Yanai et al., 2004) and LC-ωPBE (Vydrov and Scuseria, 2006) lack a crystal's screening. Spin–orbit coupling and zero-point motion are left out. Allowing for those, in our tests CAM-B3LYP's gaps were 1 to 3 eV too wide in semiconductors and main-group oxides, and LC-ωPBE's 4 to 5, reaching 5 and 7 with partly filled d shells. CAM-B3LYP was within about 1 eV in alkali halides and alkaline-earth fluorides. The DFT code gives the levels and the moments. Our own scripts find the band edges, taking levels between the k-mesh's points from a like hybrid of shorter range."}, "notes": ["The DFT code calculated the crystal as relaxed in r²SCAN, with no atom moved, in LC-ωPBE, which has no exact exchange at short range and 100% at long range, on PBE."], "values": {"band_gap_by_LC-ωPBE_in_eV": 6.57}, "structure": {"cell": {"a": 5.451}, "sites": [["Ga", "4a", 0, 0, 0], ["P", "4c", 0.25, 0.25, 0.25]], "relaxed_in": "r²SCAN", "starting_structure": "a measured one from the Crystallography Open Database"}, "notes_on_the_results": {"notes": ["Band gap (LC-ωPBE): 6.57 eV, indirect, from Γ to a point near k = (0.85, 0, 0). The least direct gap is 7.50 eV, at Γ. r²SCAN's own gap is 1.84 eV, and its least direct gap is 2.36 eV. Here k is in the reciprocal axes of the conventional cell."]}, "run_times": {"this_calculation": ["LC-ωPBE single point (2 atoms, 6×6×6 k-mesh): 3 s on 16 vCPUs (Intel Xeon).", "The DFT code, double-range-separated hybrid single point with band energies (2 atoms, 6×6×6 k-mesh, bands at 2 k-points): 5 s on 16 vCPUs (Intel Xeon).", "Together these used 2.1 vCPU-minutes."]}}